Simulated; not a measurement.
{"formula": "Pd5Pt6Al", "space_group": "Cmmm", "property": "magnetic moments under pressure", "method": {"name": "r²SCAN, from cells of slightly less and more volume with the shape and atoms relaxed, at 0 K", "program": "dft", "known_error": "In our tests of r²SCAN on three strongly magnetic metals, the net moment's fall with pressure was within 12% of the measured one in two of them, but three times too small in YFe₂, and in 29 crystals whose d ln m/d ln V was 1 or more, another meta-GGA found no magnetic order in half, and typically differed by a factor of two in the rest."}, "notes": ["The values leave out spin–orbit coupling."], "caution": "The crystal's structure or ground state is in some doubt; see the notes after the results.", "values": {"log_moment_slope_with_log_volume": 18.6, "hydrostatic_bulk_modulus_GPa": 224}, "structure": {"cell": {"a": 3.883, "b": 11.769, "c": 7.836}, "sites": [["Pd", "2a", 0, 0, 0], ["Pd", "4i", 0, 0.3348, 0], ["Pd", "4j", 0, 0.3357, 0.5], ["Pt", "4l", 0, 0.5, 0.2591], ["Pt", "8n", 0, 0.165, 0.2531], ["Al", "2d", 0, 0, 0.5]], "relaxed_in": "r²SCAN", "starting_structure": "a guess, made by putting other elements into another crystal's structure, and relaxing or resizing it with learned potentials"}, "ground_state": {"method": "r²SCAN", "program": "dft", "energy_above_hull_meV_per_atom": 8, "magnetic_order": "ferromagnetic", "kind_of_order_is_decided_in_this_method": false}, "notes_on_the_results": {"notes": ["With 2% less and more volume (steps of 0.02 in ln V), and the shape and atoms relaxed, in the same magnetic order, the pressure changes by +4.73 and −4.24 GPa, which is a bulk modulus of 224 GPa. Each 1% of volume changes a by 0.30%, b by 0.32% and c by 0.38%.", "The integral of the spin density's size, which is 0.08 μB per atom, changes by −43.54% when squeezed and by +30.80% when stretched, so d ln m/d ln V is 18.59. The net moment changes by −0.399 and +0.279 μB per formula unit.", "The remaining notes are on the crystal's structure and ground state.", "The magnetic order is undecided, since the lowest states are too close to rank with confidence. DFT often gives a metal weak moments that the real one lacks, so this one's may not be real.", "The moments vanish in a run with spin–orbit coupling, so the magnetic order that is given may exist only without it."]}, "run_times": {"this_property": ["r²SCAN relaxation in a fixed cell, 8 runs (12 atoms, 540 k-points, spin-polarised): from 43 s (1 step) to 83 s (2 steps) on 16 vCPUs (Intel Xeon), summing to 8.9 min."]}}